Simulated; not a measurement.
{"formula": "MnSiON", "space_group": "Pca2_1", "property": "surface energy and work function", "of": {"face": "(0 0 1)", "terminations": ["half a plane of O, with MnN at 0.48 Å beneath it as cut", "half a plane of O, with Si at 1.27 Å beneath it as cut"]}, "method": {"name": "r²SCAN on a slab", "program": "dft", "known_error": "In our r²SCAN tests on four faces of Fe and Ni, work functions were 0.25 to 1.0 eV too low, and Fe's mean surface energy matched measurement; other magnets' are untested."}, "notes": ["The cut parts groups that share a corner in the crystal, and leaves the bridging O on only one of them. Such a face may bond again in a way that wasn't found, and lie much lower.", "The slab was started in the crystal's magnetic order, and no other was tried at the face.", "The surface stress is rough: in our test on one face of a metal, it went from 0.8 to 1.9 N/m with the mesh and the thickness.", "The moments are sizes, for each element's outermost atoms, however deep those lie. Each is within a sphere whose radius is about 0.4 of its atom's shortest bond, so a change in that bond at the face changes the value by that alone.", "The cut leaves half of one plane on each side, and a face that ends in a whole plane can have very different values.", "The cut breaks 9.3 Mn–N (2.04 to 2.18 Å), 4.6 Mn–Mn (2.75 Å), 4.6 Mn–Si (2.72 Å), 4.6 Si–O (1.68 to 1.73 Å) and 2.3 Mn–O (2.21 Å) bonds per nm², for the two new faces together.", "The slab's two sides differ, so its energy and stress are their means, and any pair of numbers is in the order of the terminations.", "The slab is bare and stoichiometric. A learned potential (PET-OMat) chose its cut and starting positions, from which r²SCAN relaxed it, with its middle held. A reconstruction may have been missed, and no other thickness was tried.", "The remaining notes are on the crystal's structure and ground state.", "r²SCAN can give a metal moments that are too large, or that the real one lacks, and can choose the wrong order."], "caution": "Some of these results are doubtful; see the notes after them.", "structure": {"cell": {"a": 6.37, "b": 6.754, "c": 4.165}, "sites": [["Mn", "4a", 0.109, 0.1138, 0], ["Si", "4a", 0.0922, 0.6476, 0.0721], ["O", "4a", 0.0731, 0.4306, 0.876], ["N", "4a", 0.0645, 0.1445, 0.4826]], "relaxed_in": "r²SCAN", "starting_structure": "a calculated one from the Open Quantum Materials Database", "slab": {"atoms": 96, "thickness_A": 12.5, "surface_cell": {"a": 6.37, "b": 13.51, "gamma": 90.0}}}, "values": {"mean_surface_energy_J_per_m2": null, "work_function_eV": [3.98, 4.68], "mean_tensile_surface_stress_averaged_over_directions_N_per_m": 2.4, "outer_atoms_move_out_from_slab_middle_A": [{"O": 0.13}, {"O": {"least": -0.58, "greatest": -0.22}}], "moment_within_spheres_of_topmost_atoms_μB": [{"Mn": 3.75}, {"Mn": 3.89}], "their_moment_within_spheres_in_the_crystal_μB": [{"Mn": 3.6}, {"Mn": 3.6}]}, "ground_state": {"method": "r²SCAN", "program": "dft", "energy_above_hull_meV_per_atom": 548, "magnetic_order": "antiferromagnetic"}, "notes_on_the_results": {"notes": ["Relaxed in a learned potential, the crystal would itself distort in this face's cell. That may have lowered the surface energy by up to 0.79 J/m², so it isn't given as a value. The slab's free planes may have distorted too, so its other values are less sure.", "Relaxing forms new Si–O bonds of 1.69 Å in place of severed ones.", "It moves O atoms by up to 2.2 Å, so the values are of a face that has rearranged, and may no longer end as it was cut.", "The atoms of so soft a crystal can stay where the learned potential left them, with forces under the limit, so the outer atoms' moves are unsure.", "Another cut of this face, which the learned potential puts about as low or lower, wasn't calculated to the end or failed a check.", "The remaining notes are on the crystal's structure and ground state.", "Started from a learned potential's guess instead, DFT relaxes the crystal into another form, with space group Pca2_1 and 13.12 Å³ per atom, which is 50 meV per atom lower, and which the energy above the hull doesn't count.", "The ground state's bands, in r²SCAN, touch or overlap only slightly, and that functional can close a real gap."]}, "run_times": {"this_property": ["The learned potential PET-OMat, first guess at the structure, which DFT may not use (32 atoms): 12 s on 4 vCPUs (Intel Xeon).", "The learned potential PET-OMat, screening and relaxations of candidate slabs, 5 runs: from 8 s (at most 96 atoms) to 11 min (at most 186 atoms, 6 faces) on 16 vCPUs, summing to 26 min.", "r²SCAN relaxation in a fixed cell, 4 runs (spin-polarised, cell with vacuum): from 4.0 min (64 atoms, 27 k-points, 11 steps) to 32 min (128 atoms, 18 k-points, 20 steps) on 16 vCPUs, summing to 64 min.", "r²SCAN single point, 7 runs (spin-polarised): from 70 s (32 atoms, 576 k-points) to 11 min (128 atoms, 36 k-points, cell with vacuum) on 16 vCPUs, summing to 31 min.", "Together these used 32 vCPU-hours.", "These runs were for 4 cuts of its faces together."]}}